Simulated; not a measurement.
{"formula": "K2Cu(SO4)2·6H2O", "space_group": "P2_1/c", "property": "relaxed structure and formation energy", "method": {"name": "r²SCAN", "program": "dft", "known_error": "On oxides and halides in our tests, it missed measured formation enthalpies by 0.07 eV per atom and volumes by 1% on average. Its competing phases and elements may have used any of our builds. Put on one zero, their energies agreed within 0.13 meV per atom in nine of ten, but about one magnetic run in fifty ended in another state."}, "notes": ["The hull is built from a list of measured and predicted phases of these elements, in the same method. Most of those were relaxed by a learned potential and then loosely by DFT, which in a few left the potential's cell as it was.", "In our tests the cohesive energies of 22 transition metals missed by 0.4 eV per atom on average, and a compound carries its elements' errors in proportion.", "The formation energy leaves out zero-point energy, which matters with so much hydrogen.", "A label such as H1 counts that element's sites, in the structure's order.", "Our list of phases has no other structure of this formula, so none was compared.", "r²SCAN can choose the wrong magnetic order, or give one to a crystal that really has none."], "caution": "Some of these results are doubtful; see the notes after them.", "values": {"formation_energy_eV_per_atom": -1.321, "energy_above_hull_meV_per_atom": 0, "cohesive_energy_eV_per_atom": 3.88, "band_gap_eV": 1.45, "gap_is_direct": true, "least_direct_gap_eV": 1.45, "density_g_per_cm3": 2.27, "volume_Å3_per_atom": 10.43, "magnetic_order": "ferromagnetic", "kind_of_order_is_decided_in_this_method": false, "net_moment_μB_per_formula_unit": 1.0, "dimensions_of_bonding": 3, "is_polar": false, "nearest_neighbours_Å": {"H–O": 0.98, "S–O": 1.47, "Cu–O": 1.93, "K–O": 2.78}, "neighbours": {"K": "8 O at 2.78 to 3.07 Å", "Cu": "6 O (2 at 1.93, 2 at 2.03 and 2 at 2.35 Å) [CuO₆ octahedron, uneven bonds]", "H1 and H3": "1 O at 0.98 Å, facing 1 O at 1.77 to 1.78 Å (O–H···O 170 to 175°)", "H2, H4, H5 and H6": "1 O at 0.98 to 0.99 Å, facing 1 O at 1.66 to 1.75 Å (O–H···O 169 to 177°)", "S": "4 O (1 at 1.47 and 3 at 1.49 Å)", "O1": "2 H at 0.98 Å (105° apart), 1 Cu at 2.35 Å and 1 K at 2.82 Å", "O2 and O6": "1 S at 1.49 Å and 1 K at 2.78 to 2.84 Å", "O3": "2 H at 0.98 and 0.99 Å (108° apart), 1 Cu at 2.03 Å and 1 K at 3.07 Å", "O4 and O7": "1 S at 1.47 to 1.49 Å and 2 K at 2.86 to 3.06 Å", "O5": "2 H at 0.99 Å (107° apart) and 1 Cu at 1.93 Å"}, "shortest_distances_of_other_pairs_Å": {"K–S": 3.42}, "lowest_mixture_of_other_formulas": [{"formula": "H2O", "space_group": "Cmc2_1", "share_of_atoms": 0.484, "formation_energy_eV_per_atom": -1.045, "structure_is_from": "the Materials Project"}, {"formula": "KCu2(SO4)2(OH)·H2O", "space_group": "Cm", "share_of_atoms": 0.29, "formation_energy_eV_per_atom": -1.347, "structure_is_from": "the Materials Project"}, {"formula": "K3HS2O8", "space_group": "C2/c", "share_of_atoms": 0.226, "formation_energy_eV_per_atom": -1.857, "structure_is_from": "the Materials Project"}], "energy_above_that_mixture_meV_per_atom": -5}, "measured": ["Measured at an unlisted temperature: a = 6.167 Å, b = 12.130 Å, c = 9.085 Å and β = 104.45° (Bosi et al., American Mineralogist, 2009; COD 9013505). The relaxed volume is 1.8% smaller. In the measured cell, the relaxed fractional coordinates put every atom but H within 0.10 Å of its measured place, and every H within 0.25 Å. A measured place of H is often rough, above all where it was found with X-rays, which hardly see H and put it too near the atom that it is bonded to.", "Measured: density 2.22 g/cm³ (298 K).", "Measured: density 2.224 g/cm³ (cyanochroite).", "Measured: volume 10.56 Å³/atom (diffraction).", "Measured: volume 10.62 Å³/atom (diffraction)."], "structure": {"cell": {"a": 6.14, "b": 12.02, "c": 9.034, "beta": 104.18}, "sites": [["K", "4e", 0.3425, 0.1542, 0.6206], ["Cu", "2a", 0, 0, 0], ["H", "4e", -0.0019, 0.1961, 0.8335], ["H", "4e", 0.0763, 0.604, 0.7895], ["H", "4e", 0.0836, 0.1221, 0.2397], ["H", "4e", 0.3148, 0.0868, 0.2037], ["H", "4e", 0.3183, 0.6417, 0.534], ["H", "4e", 0.3283, 0.5585, 0.3997], ["S", "4e", 0.2823, 0.6335, 0.1023], ["O", "4e", 0.0375, 0.1219, 0.8044], ["O", "4e", 0.055, 0.6642, 0.1193], ["O", "4e", 0.1602, 0.112, 0.1571], ["O", "4e", 0.2654, 0.5714, 0.9594], ["O", "4e", 0.2886, 0.564, 0.499], ["O", "4e", 0.3972, 0.5617, 0.2328], ["O", "4e", 0.4196, 0.7355, 0.1039]], "relaxed_in": "r²SCAN", "before_relaxation": {"source": "a measured one from the Crystallography Open Database", "space_group": "P2_1/c", "cell": {"a": 6.167, "b": 12.13, "c": 9.085, "beta": 104.45}, "sites": [["K", "4e", 0.342, 0.1526, 0.6231], ["Cu", "2a", 0, 0, 0], ["H", "4e", 0.005, 0.184, 0.839], ["H", "4e", 0.052, 0.608, 0.765], ["H", "4e", 0.098, 0.122, 0.228], ["H", "4e", 0.295, 0.093, 0.194], ["H", "4e", 0.316, 0.631, 0.533], ["H", "4e", 0.325, 0.561, 0.426], ["S", "4e", 0.2773, 0.6361, 0.0987], ["O", "4e", 0.0369, 0.1183, 0.8135], ["O", "4e", 0.0528, 0.668, 0.1148], ["O", "4e", 0.1636, 0.112, 0.1607], ["O", "4e", 0.2591, 0.5758, 0.9561], ["O", "4e", 0.2873, 0.5648, 0.4973], ["O", "4e", 0.389, 0.5638, 0.2268], ["O", "4e", 0.4173, 0.7352, 0.1017]]}}, "notes_on_the_results": {"notes": ["DFT reaches this structure both by itself and after a learned potential has taken the relaxation's first steps. No distortion of lower symmetry was looked for, except any that an order of spins or orbitals brings, so the crystal may be unstable against one.", "The lowest orders that were compared lie within 1 meV per magnetic atom of each other, so in this method the crystal would order only below about 10 K, if at all, unless other pairs of spins couple more strongly.", "The formation energy is relative to bcc K, fcc Cu, H₂ molecules, orthorhombic S₈ and O₂ molecules.", "The relaxed crystal is itself among the listed phases, one from the Materials Project, and the Materials Project or the COD lists a sample in its space group.", "The magnetic order is undecided, since the lowest states are too close to rank with confidence.", "The band gap is direct, at Γ. Both edges of the gap belong to the minority spin. The valence bands are as high at the zone-boundary point k = (0.5, 0, 0), to within 0.01 eV. Here k is in the reciprocal axes of the conventional cell.", "Without a U, the gap in r²SCAN of a compound with moments on an open d shell can be several times too narrow."]}, "run_times": {"relaxation_and_ground_state": ["The learned potential PET-MAD, first guess at the structure, which DFT may not use (62 atoms): 22 s on 4 vCPUs (AMD EPYC).", "r²SCAN single point, 13 runs: from 7 s (62 atoms, 12 k-points, light settings) to 44 s (62 atoms, 60 k-points, spin-polarised) on 16 vCPUs (AMD EPYC), summing to 4.5 min.", "r²SCAN relaxation, 2 runs (62 atoms, spin-polarised): 30 s (20 k-points, 6 steps) and 36 s (12 k-points, 9 steps) on 16 vCPUs (AMD EPYC).", "r²SCAN single point with band energies, 2 runs (62 atoms, 60 k-points, spin-polarised): 40 s (bands at 20 k-points) and 75 s (bands at 69 k-points) on 16 vCPUs (AMD EPYC).", "Together these used 2.0 vCPU-hours."]}}